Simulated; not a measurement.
{"formula": "Na3As", "space_group": "P6_3/mmc", "property": "point defect", "of": {"defect": "interstitial Na"}, "method": {"name": "r²SCAN supercell at one k-point, searched from several starting structures in PBEsol, corrected for its size, and set against HSE06's band edges", "program": "VASP 6.6.1, with our DFT code for the band edges and the permittivity, and pydefect 0.10.1 for the correction"}, "notes": ["Charges from +1 to −1 were calculated, in a supercell of 48 atoms whose images lie 10.1 Å apart. There, at one mean-value k-point, away from Γ, VASP relaxed ten defect structures with PBEsol, and then, with r²SCAN, the best at each charge that the defect held. A relaxation stops, often at its first step in the second functional, once it is predicted to gain under 4 meV more in the first or 8 meV in the second, and that gain is counted. One that runs out of steps may have up to 50 meV left. The size correction (after Kumagai and Oba) uses a static permittivity of 12.2 to 13.4 by axis.", "Aligned by the mean electrostatic potential, HSE06's valence-band top lies 0.23 eV below r²SCAN's, and its conduction-band bottom 0.18 eV below r²SCAN's, whose gap is 0.69 eV with the supercell's settings. Unless it is said below, a deep level stays put while those edges move, so its depth changes by that edge's shift.", "Only its likeliest places were calculated, so a lower one may have been missed. Only the nearest neighbours are listed, so longer bonds may be left out."], "caution": "Some of these results are doubtful; see the notes after them.", "values": {"host_band_gap_eV": 0.74, "stable_charges": [1, 0], "transition_levels": [{"charges": "+1/0", "above_valence_band_eV": 0.73, "below_conduction_band_eV": 0.01, "kind": "shallow donor"}], "formation_energy_with_fermi_level_at_valence_band_top_eV": {"+1": -0.5, "0": 0.23}, "formation_energy_with_fermi_level_in_mid_gap_eV": -0.13, "growth_for_these_energies": {"favours_the_defect": "most", "chemical_potentials_from_elements_at_0_K_eV": {"Na": 0.0}, "in_equilibrium_with": ["elemental Na"]}, "opposite_growth": {"chemical_potentials_from_elements_at_0_K_eV": {"Na": -0.58}, "in_equilibrium_with": ["solid Na₅As₄ from the Materials Project"], "adds_to_formation_energy_eV": 0.58}}, "structure": {"cell": {"a": 5.04, "c": 8.976}, "sites": [["Na", "2b", 0, 0, 0.25], ["Na", "4f", "1/3", "2/3", 0.5808], ["As", "2c", "1/3", "2/3", 0.25]], "relaxed_in": "r²SCAN", "starting_structure": "a calculated one from the Materials Project"}, "ground_state": {"method": "r²SCAN", "program": "our DFT code", "energy_above_hull_meV_per_atom": 0, "magnetic_order": "none"}, "notes_on_the_results": {"notes": ["The level (+1/0) is shallow: no deeper state of its electron was found by a search that began in PBEsol, and a hydrogen-like model with a calculated band mass of 0.12 free-electron masses binds it by under 0.01 eV.", "At a charge of +1, it has 8 Na at 2.80 to 3.30 Å and 2 As at 3.19 to 3.24 Å, and one Na atom has moved 1.0 Å away from it.", "At a charge of −1 at least one starting structure didn't settle, or rearranged the whole cell, and is left out.", "With the Fermi level at the valence-band top, the formation energy is 3.23 eV at a charge of −1. By these runs that charge is never stable, and in a larger cell the defect may not keep it.", "With the Fermi level less than 0.50 eV above the valence-band top its energy is below zero, so it would form until it had pushed the Fermi level back.", "The remaining notes are on the crystal's structure and ground state.", "At its size, the gap in r²SCAN is typically 20 to 40% too narrow, by our tests, and can be under half the real one."], "on_the_method": {"known_error": "This sort of defect wasn't checked systematically, but donors' levels deeper than 0.1 eV were 0.4 eV from measured ones on average, and anion vacancies' 0.6 eV; formation energies were 0.5 eV off for Schottky and Frenkel pairs, nearly all in halides, and a like calculation of neutral oxygen vacancies was 0.8 eV off."}}, "run_times": {"this_property": ["Our DFT code, r²SCAN single point (8 atoms, 75 k-points): 5 s on 4 vCPUs (Intel Xeon).", "Our DFT code, HSE06 single point with band energies (8 atoms, 81 k-points, bands at 1 k-point): 29 s on 16 vCPUs (Intel Xeon).", "Our DFT code, r²SCAN single point with band energies (8 atoms, 144 k-points, bands at 4 k-points): 8 s on 4 vCPUs (Intel Xeon).", "Our DFT code, r²SCAN DFPT Γ-point phonons, permittivity and Born charges with their ground state (8 atoms, 320 k-points, further k-points of its own for the field's response): 54 s on 16 vCPUs (Intel Xeon).", "pydefect, finite-size charge corrections, 9 runs: 2 to 3 s each on 4 vCPUs (AMD EPYC), summing to 21 s.", "Its runs, timed or not, include those on the perfect crystal, and any on an element, but not those behind its hull of competing phases."]}}